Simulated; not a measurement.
{"formula": "Na2ScSbSe4", "space_group": "P2/m", "property": "refractive index and optical absorption", "method": {"name": "r²SCAN+rVV10 by independent particles, moved to HSE06's gap, without excitons, local fields, phonons or spin–orbit coupling", "program": "dft", "known_error": "In our tests on 54 crystals with direct gaps over 1.2 eV, it missed the refractive index measured below the gap by 3% on average, while Abbe numbers were about a quarter too high, and absorption near the edge was often only half the measured."}, "notes": ["If p, d or f levels of Sb form a band edge, spin–orbit coupling mixes them, which can shrink the spread between polarisations.", "The onsets share the error of HSE06's gap. In our tests on 150 semiconductors to which it gave 1 to 4 eV, HSE06 missed the measured gap by 0.3 eV on average, and was up to about 1 eV too narrow in ionic ones.", "Coordinates of k are in the reciprocal axes of the conventional cell.", "The remaining notes are on the crystal's structure and ground state.", "The gap in r²SCAN+rVV10 is typically 20 to 30% too narrow, by our tests."], "caution": "Some of these results are doubtful; see the notes after them.", "structure": {"cell": {"a": 7.014, "b": 4.003, "c": 7.223, "beta": 108.49}, "sites": [["Na", "1a", 0, 0, 0], ["Na", "1e", 0.5, 0.5, 0], ["Sc", "1f", 0, 0.5, 0.5], ["Sb", "1g", 0.5, 0, 0.5], ["Se", "2m", 0.2309, 0, 0.7224], ["Se", "2n", 0.2436, 0.5, 0.2701]], "relaxed_in": "r²SCAN+rVV10", "starting_structure": "a calculated one from the Alexandria database"}, "values": {"refractive_index_at_long_wavelengths": 2.98, "electronic_permittivity": 8.88, "refractive_index_at_589_nm": 3.73, "refractive_index_at_589_nm_by_polarisation": {"nearly perpendicular to the ab plane": 3.01, "along b": 3.84, "at 3° from a": 4.25}, "birefringence_at_long_wavelengths": 0.48, "birefringence_at_589_nm": 1.243, "abbe_number": null, "onset_of_direct_absorption_at_1_per_μm_eV": 2.03, "onset_above_band_gap_eV": 0.25, "onset_of_direct_absorption_at_10_per_μm_eV": 2.36, "direct_absorption_at_589_nm_per_μm": 1.6, "efficiency_of_an_ideal_solar_cell_0.5_μm_thick_by_direct_absorption_percent": 20.4}, "ground_state": {"method": "r²SCAN+rVV10", "program": "dft", "energy_above_hull_meV_per_atom": 16, "magnetic_order": "none"}, "notes_on_the_results": {"notes": ["Every transition is moved up by 0.28 eV, which makes the least direct gap 1.86 eV, as in HSE06. The band gap in HSE06 is 1.77 eV, and without phonons nothing is absorbed between the two.", "The transition across r²SCAN+rVV10's least direct gap, at the zone-boundary point k = (0.5, 0, 0), is allowed: its Kane energy 2|p|²/m is 1.71 eV, as a mean over polarisations.", "Some polarisation reaches 1 per μm at 1.88 eV, and at 2.46 eV all of them do, a spread of 0.58 eV. The first polarisation lies nearly perpendicular to the bc plane and the last nearly perpendicular to the ab plane, 80° apart.", "Up to 9 eV, the mean ε₂, smoothed by 0.1 eV, has peaks of 13 at 2.6 eV and 13 at 4.0 eV.", "Light of 589 nm lies above the direct gap, so the index there is the real part of a complex one, which we haven't tested and which can change fast with the wavelength. The mean index rises by 1.1364 from 656 to 486 nm, for an Abbe number of 2.4, which doesn't count, since the crystal absorbs at or near those wavelengths.", "Sunlight (AM1.5G) offers 20.4 mA/cm² above the band gap of 1.77 eV, of which a film 500 nm thick on a mirror, with no reflection at its front, absorbs 15.1 by direct transitions. With only the radiative loss of a perfect absorber with that gap, a film's efficiency would be 20.4%.", "Spin–orbit coupling, which is left out, narrows the least direct gap by 0.08 eV, and may move the onsets by as much."]}, "run_times": {"this_property": ["HSE06 single point with band energies (8 atoms, 80 k-points, bands at 7 k-points): 24 s on 16 vCPUs (AMD EPYC).", "r²SCAN+rVV10 single point with independent-particle optics (8 atoms, 100 k-points, 50-point k-mesh for the optics, 95 bands, k·p interpolation between the k-points): 29 s on 4 vCPUs (Intel Xeon).", "r²SCAN+rVV10 single point with independent-particle optics (8 atoms, 100 k-points, 1 k-point for the optics, 20 empty bands): 15 s on 4 vCPUs (AMD EPYC).", "Together these used 9.3 vCPU-minutes."]}}